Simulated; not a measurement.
{"formula": "RbK2NpS4", "space_group": "P2/m", "property": "altermagnetism and spin splitting", "method": {"name": "r²SCAN+rVV10", "program": "dft", "known_error": "Its classing of a given order agreed with a second analysis for all 137 antiferromagnets in our tests, so it is as sure as the calculated order and structure."}, "notes": ["The values leave out spin–orbit coupling.", "The remaining notes are on the crystal's structure and ground state.", "A partly filled 5f shell has several states in r²SCAN, and a calculation can end in one that is up to 0.1 eV per atom above the lowest, with another gap and another ranking of the magnetic orders.", "The moments on neptunium are the spins alone, without the orbital moment, which opposes the spin and is usually as large or larger. The real moments on neptunium, and their order, may be quite different, or they may vanish.", "r²SCAN puts the filled 5f levels of neptunium too high and the empty ones too low, so the real gap may be much wider than r²SCAN's.", "With spin–orbit coupling a gap in r²SCAN+rVV10 is usually too narrow, so it needn't be nearer the real one than the gap without.", "r²SCAN+rVV10 can choose the wrong magnetic order, or give one to a crystal that really has none."], "structure": {"cell": {"a": 7.559, "b": 4.175, "c": 7.873, "beta": 110.36}, "sites": [["Rb", "1a", 0, 0, 0], ["K", "1e", 0.5, 0.5, 0], ["K", "1g", 0.5, 0, 0.5], ["Np", "1f", 0, 0.5, 0.5], ["S", "2m", 0.2082, 0, 0.7027], ["S", "2n", 0.2032, 0.5, 0.3092]], "relaxed_in": "r²SCAN+rVV10", "starting_structure": "a calculated one from the Alexandria database"}, "values": {"is_altermagnet": false, "largest_spin_moment_within_a_sphere_μB": 2.37}, "ground_state": {"method": "r²SCAN+rVV10", "program": "dft", "energy_above_hull_meV_per_atom": 90, "magnetic_order": "antiferromagnetic"}, "notes_on_the_results": {"notes": ["In the calculated order, spins are parallel out to 4.17 Å, and opposed in all of the Np–Np pairs at 7.56 Å and in all at 7.87 Å. The real crystal's pattern can be another.", "It isn't an altermagnet, since a translation takes one spin's atoms to the other's, which makes the two spins' bands the same at every k-point. None of the orders that were searched is one."]}}